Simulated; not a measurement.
{"formula": "Sr3Ce2ZrAs6", "space_group": "C2/m", "property": "Bader charges", "method": {"name": "r²SCAN+rVV10, with Bader's analysis of the density", "program": "our DFT code", "known_error": "In our tests on over 100 crystals, our DFT code's and VASP's mean charges of an element differed by 0.01 e in the median, and by about 0.3 e at most, in perchlorates, where our DFT code's match a calculation with all the electrons."}, "notes": ["A Bader charge is not an oxidation state: in a salt it's usually smaller, and in an alloy it also counts how the atoms share the space.", "Our own script averages the atoms' charges, and gives any maximum of the density on a bond between two like atoms of a non-metal or metalloid to those atoms.", "The remaining notes are on the crystal's structure and ground state.", "r²SCAN leaves the 4f electron of trivalent Ce at the Fermi level, which can make an insulator a metal. A partly filled 4f shell has several states in r²SCAN, and a calculation can end in one that is up to 0.1 eV per atom above the lowest."], "caution": "The crystal's structure or ground state is in some doubt; see the notes after the results.", "structure": {"cell": {"a": 7.296, "b": 12.639, "c": 7.468, "beta": 109.04}, "sites": [["Sr", "2a", 0, 0, 0], ["Sr", "4g", 0, 0.3316, 0], ["Ce", "4h", 0, 0.1664, 0.5], ["Zr", "2d", 0, 0.5, 0.5], ["As", "4i", 0.2513, 0, 0.718], ["As", "8j", 0.2333, 0.3391, 0.7175]], "relaxed_in": "r²SCAN+rVV10", "starting_structure": "a calculated one from the Alexandria database"}, "values": {"mean_charges_e": {"Sr": 1.41, "Ce": 1.66, "Zr": 1.85, "As": -1.57}, "mean_basin_volumes_Å3": {"Sr": 19.6, "Ce": 20.5, "Zr": 15.2, "As": 35.1}}, "ground_state": {"method": "r²SCAN+rVV10", "program": "our DFT code", "energy_above_hull_meV_per_atom": 5, "magnetic_order": "none"}, "notes_on_the_results": {"notes": ["The remaining notes are on the crystal's structure and ground state.", "At its size, the gap in r²SCAN+rVV10 is typically 20 to 40% too narrow, by our tests, and can be under half the real one.", "Its Ce comes out tetravalent, with no moment, which is doubtful in a compound without N, O, F or Cl: in our tests Ce was trivalent in all 30 such compounds that had a gap and a measured structure, though most of their formulas ask for that. So the real crystal, if it exists, may have moments on Ce, and then a narrower gap or none, whatever the method's usual error."]}, "run_times": {"this_property": ["Our DFT code, r²SCAN+rVV10 single point with Bader charges (12 atoms, 5×5×5 k-mesh): 59 s on 16 vCPUs (Intel Xeon)."]}}